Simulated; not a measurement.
{"formula": "SrPdGe3", "space_group": "I4mm", "property": "electric field gradients and quadrupole couplings", "method": {"name": "r²SCAN", "program": "dft", "known_error": "In our tests on 74 crystals, 83 quadrupole couplings of various elements lay typically 10% from the measured ones, and within 25% four times in five, though small ones can be far off."}, "notes": ["The gradients are for atoms at rest. Vzz is the tensor's principal value of largest size. A coupling is the size of eQVzz/h, for the isotope's tabulated quadrupole moment Q (Stone, IAEA, INDC(NDS)-0833, 2021). A site's number counts its element's sites in the structure's order."], "caution": "Some of these results are doubtful; see the notes after them.", "structure": {"cell": {"a": 4.484, "c": 10.277}, "sites": [["Sr", "2a", 0, 0, 0], ["Pd", "2a", 0, 0, 0.356], ["Ge", "2a", 0, 0, 0.5999], ["Ge", "4b", 0, 0.5, 0.245]], "relaxed_in": "r²SCAN", "starting_structure": "a calculated one from the Materials Project"}, "values": {"sites": {"Sr": {"Vzz_1e21_V_per_m2": 1.43, "asymmetry": 0.0, "isotope": "87Sr", "quadrupole_coupling_size_MHz": 10.6, "highest_NQR_line_MHz": 1.76}, "Pd": {"Vzz_1e21_V_per_m2": null}, "Ge1": {"Vzz_1e21_V_per_m2": -6.88, "asymmetry": 0.0, "Vzz_axis": "along c (towards a neighbouring Pd)", "isotope": "73Ge", "quadrupole_coupling_size_MHz": 32.6, "highest_NQR_line_MHz": 5.43}, "Ge2": {"Vzz_1e21_V_per_m2": 10.5, "asymmetry": 0.51, "Vzz_axis": "at right angles to c", "isotope": "73Ge", "quadrupole_coupling_size_MHz": 49.8, "highest_NQR_line_MHz": 8.12}}}, "ground_state": {"method": "r²SCAN", "program": "dft", "energy_above_hull_meV_per_atom": 0, "magnetic_order": "none"}, "notes_on_the_results": {"notes": ["In 10²¹ V/m², Vzz comes out as −3.18 (asymmetry 0.00) at Pd. That isn't given as a value, since it's what is left of large parts that cancel, on which our codes have disagreed.", "By Löwdin's projections, Ge1's p orbital along the axis of Vzz holds 1.00 electrons, and the two across it 0.87 each on average; Ge2's p orbital along the axis of Vzz holds 0.73 electrons, and the two across it 0.95 each on average. These counts move charge from anions to cations, so they compare only between sites with like neighbours, and to about 0.03 electron. They can explain a change of tens of percent in a gradient, but no smaller one.", "At Sr, a coarser mesh of k-points may change the gradient by up to a quarter, or by 0.04 × 10²¹ V/m² where it is small."]}, "run_times": {"this_property": ["r²SCAN single point with electric field gradients, 2 runs (5 atoms): 20 s (2,025 k-points) and 30 s (3,888 k-points) on 4 vCPUs (AMD EPYC).", "r²SCAN single point (5 atoms, 864 k-points): 13 s on 4 vCPUs (AMD EPYC).", "Together these used 4.2 vCPU-minutes."]}}